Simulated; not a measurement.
{"formula": "BaMg2PtIn", "space_group": "I4mm", "property": "Bader charges", "method": {"name": "r²SCAN, with Bader's analysis of the density", "program": "our DFT code", "known_error": "In our tests on over 100 crystals, our DFT code's and VASP's mean charges of an element differed by 0.01 e in the median, and by about 0.3 e at most, in perchlorates, where our DFT code's match a calculation with all the electrons."}, "notes": ["A Bader charge is not an oxidation state: in a salt it's usually smaller, and in an alloy it also counts how the atoms share the space.", "Our own script averages the atoms' charges, and gives any maximum of the density on a bond between two like atoms of a non-metal or metalloid to those atoms.", "Electrons between the atoms, as in an electride, count as an atom's unless the density has a maximum there.", "The values leave out spin–orbit coupling."], "structure": {"cell": {"a": 4.567, "c": 12.575}, "sites": [["Ba", "2a", 0, 0, 0], ["Mg", "4b", 0, 0.5, 0.2284], ["Pt", "2a", 0, 0, 0.6083], ["In", "2a", 0, 0, 0.3852]], "relaxed_in": "r²SCAN", "starting_structure": "a calculated one from the Open Quantum Materials Database"}, "values": {"mean_charges_e": {"Ba": 1.22, "Mg": 1.38, "Pt": -2.51, "In": -1.47}, "mean_basin_volumes_Å3": {"Ba": 27.8, "Mg": 8.9, "Pt": 42.9, "In": 42.7}}, "ground_state": {"method": "r²SCAN", "program": "our DFT code", "energy_above_hull_meV_per_atom": 113, "magnetic_order": "none"}, "run_times": {"this_property": ["Our DFT code, r²SCAN single point with Bader charges (5 atoms, 800 k-points): 12 s on 4 vCPUs (AMD EPYC)."]}}